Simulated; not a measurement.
{"formula": "InAlTeO6", "space_group": "P-31c", "property": "band gap under pressure", "method": {"name": "r²SCAN, from cells of slightly less and more volume with the shape and atoms relaxed, at 0 K", "program": "dft", "known_error": "In our tests of r²SCAN on nine mostly stiff crystals without moments, the gap's dE/d ln V was on average 1.0 eV from the measured one and its dE/dP 7 meV per GPa, though a soft crystal's error per GPa can be many times that."}, "notes": ["The slopes leave out spin–orbit coupling, which can change them.", "The remaining notes are on the crystal's structure and ground state.", "The gap in r²SCAN is typically 20 to 30% too narrow, by our tests."], "structure": {"cell": {"a": 4.998, "c": 9.197}, "sites": [["In", "2b", 0, 0, 0], ["Al", "2c", "1/3", "2/3", 0.25], ["Te", "2d", "2/3", "1/3", 0.25], ["O", "12i", 0.0031, 0.3611, 0.1371]], "relaxed_in": "r²SCAN", "starting_structure": "a calculated one from the Alexandria database"}, "values": {"gap_slope_with_pressure_meV_per_GPa": 52.4, "gap_slope_with_log_volume_eV": -9.21, "least_direct_gap_slope_with_log_volume_eV": -9.59, "hydrostatic_bulk_modulus_GPa": 176}, "ground_state": {"method": "r²SCAN", "program": "dft", "energy_above_hull_meV_per_atom": 12, "band_gap_eV": 2.83, "band_gap_with_spin_orbit_eV": 2.84, "magnetic_order": "none"}, "notes_on_the_results": {"notes": ["With 2% less and more volume (steps of 0.02 in ln V), and the shape and atoms relaxed, the pressure changes by +3.68 and −3.35 GPa, which is a bulk modulus of 176 GPa. Each 1% of volume changes a by 0.25% and c by 0.51%.", "The r²SCAN gap changes by +185 meV when squeezed and by −184 meV when stretched, so dE/d ln V is −9.21 eV and dE/dP is 52.4 meV per GPa.", "The least direct gap changes by +193 meV when squeezed and by −191 meV when stretched, so its dE/d ln V is −9.59 eV and its dE/dP is 54.6 meV per GPa."]}, "run_times": {"this_property": ["r²SCAN relaxation in a fixed cell, 5 runs (18 atoms, 256 k-points): from 8 s (1 step) to 14 s (4 steps) on 16 vCPUs (AMD EPYC), summing to 54 s.", "r²SCAN single point with band energies, 3 runs (18 atoms, bands at 26 k-points): from 9 s to 12 s (both of those: 48 k-points) on 4 vCPUs (AMD EPYC), summing to 32 s.", "Together these used 17 vCPU-minutes."]}}